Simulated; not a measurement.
{"series": "W adatoms on Ta(110), under strain", "what_changes": "the biaxial strain", "about": "These values are gathered from the members' own records, and the series may have further members that aren't given here. A pair of members is compared in the methods that have both. The methods disagree on it if two put it in opposite orders, each by more than any stated margin, and it's otherwise too close to tell if one is within that margin. Signs are counted likewise. A percentage is null where the mean size is within the margin. Agreement between methods doesn't show that they're right.", "quantities": [{"quantity": "barrier for hopping, in the easiest direction, in eV", "methods_and_checks": [{"for": ["3% of biaxial compression", "1.5% of biaxial compression", "1.5% of biaxial tension", "3% of biaxial tension"], "about": "Plane-wave PAW in the DFT code. Sites and paths were searched on a learned potential that was corrected to each member's first method, and were converged in every semilocal one, while any hybrid's values are single points. A barrier for hopping is the highest saddle on the lowest route that was found from the adatom's lowest site to a copy of it, less that site's energy. On flat faces, mostly of metals, r²SCAN+rVV10's barriers have a median error of 26% against 87 measurements, which misses our mark of 20%. No strained, capped, alloyed or partly covered metal was among them."}, {"for": ["no strain"], "about": "Plane-wave PAW in the DFT code. Sites and paths were searched on a learned potential that was corrected to each member's first method, and were converged in every semilocal one, while any hybrid's values are single points. A barrier for hopping is the highest saddle on the lowest route that was found from the adatom's lowest site to a copy of it, less that site's energy. On flat faces, mostly of metals, r²SCAN+rVV10's barriers have a median error of 26% against 87 measurements, which misses our mark of 20%."}], "members": [{"member": "3% of biaxial compression", "r²SCAN+rVV10": 0.728, "PBEsol": 0.731, "RPBE": 0.705}, {"member": "1.5% of biaxial compression", "r²SCAN+rVV10": 0.732, "PBEsol": 0.736, "RPBE": 0.716}, {"member": "no strain", "r²SCAN+rVV10": 0.787, "PBEsol": 0.786, "RPBE": 0.766}, {"member": "1.5% of biaxial tension", "r²SCAN+rVV10": 0.856, "PBEsol": 0.858, "RPBE": 0.822}, {"member": "3% of biaxial tension", "note": "Its own record lists a doubt.", "r²SCAN+rVV10": 0.939, "PBEsol": 0.936, "RPBE": 0.882}], "agreement": {"margin": 0.02, "all methods": {"on_each_member's_sign": {"agree": 5, "disagree": 0}, "on_each_pair's_order": {"agree": 9, "disagree": 0, "too_close_to_tell": 1}}, "PBEsol against r²SCAN+rVV10": {"on_each_member's_sign": {"agree": 5, "disagree": 0}, "on_each_pair's_order": {"agree": 9, "disagree": 0, "too_close_to_tell": 1}, "mean_difference": 0.001, "mean_absolute_difference_as_percent_of_the_mean_size": 0.3, "mean_absolute_difference_in_changes_between_members_as_percent_of_their_mean_size": 3.3}, "RPBE against r²SCAN+rVV10": {"on_each_member's_sign": {"agree": 5, "disagree": 0}, "on_each_pair's_order": {"agree": 9, "disagree": 0, "too_close_to_tell": 1}, "mean_difference": -0.0302, "mean_absolute_difference_as_percent_of_the_mean_size": 3.7, "mean_absolute_difference_in_changes_between_members_as_percent_of_their_mean_size": 17.4}}}, {"quantity": "adsorption energy, in eV", "methods_and_checks": ["Plane-wave PAW in the DFT code. Sites and paths were searched on a learned potential that was corrected to each member's first method, and were converged in every semilocal one, while any hybrid's values are single points. An adsorption energy is from the clean slab and the free atom, and is negative where the atom binds. Against 26 measured adsorption energies of metal atoms, nearly all on metals, r²SCAN+rVV10's median error is 26% (0.53 eV; always guessing the measured median gives 15%), and it binds too strongly in 21. That misses our mark of 10%."], "members": [{"member": "3% of biaxial compression", "r²SCAN+rVV10": -6.459, "PBEsol": -7.171, "RPBE": -6.059}, {"member": "1.5% of biaxial compression", "r²SCAN+rVV10": -6.524, "PBEsol": -7.245, "RPBE": -6.098}, {"member": "no strain", "r²SCAN+rVV10": -6.522, "PBEsol": -7.301, "RPBE": -6.113}, {"member": "1.5% of biaxial tension", "r²SCAN+rVV10": -6.543, "PBEsol": -7.35, "RPBE": -6.137}, {"member": "3% of biaxial tension", "note": "Its own record lists a doubt.", "r²SCAN+rVV10": -6.599, "PBEsol": -7.372, "RPBE": -6.172}], "agreement": {"margin": 0.02, "all methods": {"on_each_member's_sign": {"agree": 5, "disagree": 0}, "on_each_pair's_order": {"agree": 8, "disagree": 0, "too_close_to_tell": 2}}, "PBEsol against r²SCAN+rVV10": {"on_each_member's_sign": {"agree": 5, "disagree": 0}, "on_each_pair's_order": {"agree": 8, "disagree": 0, "too_close_to_tell": 2}, "mean_difference": -0.758, "mean_absolute_difference_as_percent_of_the_mean_size": 11.6, "mean_absolute_difference_in_changes_between_members_as_percent_of_their_mean_size": 82.4}, "RPBE against r²SCAN+rVV10": {"on_each_member's_sign": {"agree": 5, "disagree": 0}, "on_each_pair's_order": {"agree": 8, "disagree": 0, "too_close_to_tell": 2}, "mean_difference": 0.414, "mean_absolute_difference_as_percent_of_the_mean_size": 6.3, "mean_absolute_difference_in_changes_between_members_as_percent_of_their_mean_size": 24.6}}}]}